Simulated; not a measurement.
{"formula": "LiBiNiF6", "space_group": "P4_2nm", "property": "orbital make-up of the electronic states", "method": {"name": "r²SCAN+U (U = 2.4 eV on Ni), with Löwdin's projections of the states", "program": "our DFT code", "known_error": "In our tests on eleven compounds of Cr to Ni, VASP's U, which acts on other orbitals than our DFT code's, gave the d states 1 to 9 points more of the valence edge, in one made the lowest empty state another band's, and moved the d states' centre up by up to 0.4 eV and the anion's p down by up to 0.6 in the five where those were compared, while another choice of orbitals often changes a share by 10 to 60% of itself."}, "notes": ["Our DFT code projects the states on free atoms' orbitals, made orthogonal by Löwdin's method, and our own script averages over energy, so counts and shares are approximate.", "A shell's centre is the mean energy of the middle 80% of its filled states, over all its element's atoms, and its marks are the means around their 10% and 90% points. Its count includes its share of the bonds, so a formally empty shell has one too.", "What a shell has below the lowest energy that is counted, as in the 2s bands of N, O and F, is left out, so its count can be short.", "Energies are from the valence-band top, and states are counted down to −12 eV, or −17 for Bi 6s. A shell may have gaps between its marks, so its centre is a mean and needn't be a level. Weight in a distant band can pull a mark far out, and the centre too.", "The U lowers the filled states of the shell that it acts on and raises the empty ones, so these figures depend on its size.", "The shares of the highest filled and the lowest empty state are means over any states that are degenerate with them. Those within 0.3 eV can differ, since a flatter band nearby can outweigh that state.", "The rest of the states lies in shells that aren't named, such as most elements' outer s, or in no orbital, as between the atoms. Most metals' empty p shells aren't projected on, so their neighbours' counts and shares take in part of that weight.", "These states are calculated without spin–orbit coupling, which would split Bi 6p.", "The remaining notes are on the crystal's structure and ground state.", "In our tests on five chlorides and bromides, the gap in r²SCAN with a U was up to 1.5 eV too narrow. We have tested no fluoride, whose gap may be several eV too narrow.", "With spin–orbit coupling a gap in r²SCAN+U is usually too narrow, so it needn't be nearer the real one than the gap without.", "r²SCAN+U can choose the wrong magnetic order, or give one to a crystal that really has none."], "caution": "The crystal's structure or ground state is in some doubt; see the notes after the results.", "values": {"filled_shells": {"Bi 6s": {"electrons_per_atom": 1.9, "centre_eV": -7.32, "lower_mark_eV": -9.3, "upper_mark_eV": -0.2}, "Bi 6p": {"electrons_per_atom": 0.9, "centre_eV": -4.37, "lower_mark_eV": -5.4, "upper_mark_eV": -2.6}, "Ni 3d": {"electrons_per_atom": 8.1, "centre_eV": -1.96, "lower_mark_eV": -4.9, "upper_mark_eV": -0.6}, "F 2p": {"electrons_per_atom": 5.7, "centre_eV": -3.14, "lower_mark_eV": -4.9, "upper_mark_eV": -1.5}}, "shares_within_0.3_eV_of_the_valence_band_top_percent": {"F 2p": 60, "Ni 3d": 20, "Bi 6s": 18, "the rest": 1}, "shares_within_0.3_eV_of_the_conduction_band_bottom_percent": {"Ni 3d": 79, "Bi 6p": 10, "F 2p": 7, "the rest": 4}, "shares_of_the_highest_filled_state_percent": {"F 2p": 58, "Ni 3d": 24, "Bi 6s": 17, "the rest": 1}, "shares_of_the_lowest_empty_state_percent": {"Ni 3d": 69, "Bi 6p": 19, "F 2p": 6, "the rest": 6}}, "structure": {"cell": {"a": 4.931, "c": 9.722}, "sites": [["Li", "2a", 0, 0, 0], ["Bi", "2a", 0, 0, 0.3349], ["Ni", "2a", 0, 0, 0.6697], ["F", "4c", 0.1773, 0.1773, 0.8332], ["F", "4c", 0.2025, 0.2025, 0.5199], ["F", "4c", 0.2117, 0.2117, 0.1589]], "relaxed_in": "r²SCAN+U (U = 2.4 eV on Ni)", "starting_structure": "a calculated one from the Alexandria database"}, "ground_state": {"method": "r²SCAN+U", "program": "our DFT code", "energy_above_hull_meV_per_atom": 69, "magnetic_order": "antiferromagnetic", "kind_of_order_is_decided_in_this_method": false}, "notes_on_the_results": {"notes": ["The remaining notes are on the crystal's structure and ground state.", "The magnetic order is undecided, since the lowest states are too close to rank with confidence.", "The ground state's band edges weren't searched for again with spin–orbit coupling, so its gap with that may be too wide."]}, "run_times": {"this_property": ["Our DFT code, r²SCAN+U single point with density of states (36 atoms, 45 k-points, 396-point k-mesh for the density of states, spin-polarised): 7.0 min on 16 vCPUs (Intel Xeon)."]}}